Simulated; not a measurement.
{"formula": "ScTi2NiIr2Al3", "space_group": "Amm2", "property": "plasma frequency and Fermi velocity", "method": {"name": "r²SCAN", "program": "The DFT code and BoltzTraP2 26.3.1", "known_error": "In our tests on 28 metals, its plasma frequencies missed the measured ones by 13% in the median and were mostly too high, most of all in the magnets Fe and FeSn, at 1.7 and 2.6 times the measured."}, "notes": ["BoltzTraP2 interpolated the bands from 258 irreducible k-points. The sums over the Fermi surface are at 300 K, without spin–orbit coupling. The plasma frequency is Drude's, unscreened. All electrons are taken to have one mean free path λ, which isn't calculated. Correlations that make electrons heavier are left out."], "values": {"plasma_frequency_eV": 2.31, "rms_fermi_velocity_1e5_m_per_s": 2.22, "resistivity_times_mean_free_path_1e-16_ohm_m2": 22.0, "lowest_plasma_frequency_eV": 1.7, "highest_plasma_frequency_eV": 2.81, "resistivity_times_mean_free_path_along_best_axis_1e-16_ohm_m2": 16.3, "resistivity_times_mean_free_path_along_worst_axis_1e-16_ohm_m2": 37.4}, "structure": {"cell": {"a": 3.075, "b": 12.488, "c": 7.137}, "sites": [["Sc", "2a", 0, 0, 0], ["Ti", "4d", 0, 0.1959, 0.4046], ["Ni", "2a", 0, 0, 0.6021], ["Ir", "4e", 0.5, 0.1733, 0.1077], ["Al", "2b", 0.5, 0, 0.3452], ["Al", "4e", 0.5, 0.1317, 0.7308]], "relaxed_in": "r²SCAN", "starting_structure": "a calculated one from the Open Quantum Materials Database"}, "ground_state": {"method": "r²SCAN", "program": "dft", "energy_above_hull_meV_per_atom": 61, "magnetic_order": "none"}, "notes_on_the_results": {"notes": ["The plasma frequency is 2.81 eV along a, 2.29 along c and 1.70 along b, with a root mean square of 2.31. On their own k-mesh, these sums have 0.63 states per eV and atom at the Fermi level.", "The resistivity times λ is 16.3 × 10⁻¹⁶ Ω m² along a, 20.8 along c and 37.4 along b, with a harmonic mean of 22.0."]}, "run_times": {"this_property": ["r²SCAN single point with band energies (9 atoms, 336 k-points, bands at 100 k-points): 24 s on 4 vCPUs (AMD EPYC).", "r²SCAN single point with band energies, 2 runs (9 atoms, 336 k-points): 14 s (bands at 258 k-points) and 19 s (bands at 320 k-points) on 16 vCPUs (AMD EPYC).", "BoltzTraP2, band interpolation and Boltzmann transport, 2 runs (9 atoms, 4 bands): 3 s (100 irreducible k-points) and 3 s (258 irreducible k-points) on 4 vCPUs (AMD EPYC).", "Together these used 11 vCPU-minutes."]}}